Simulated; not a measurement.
{"formula": "BaLaGaO4", "space_group": "P2_12_12_1", "property": "quasiparticle band gap", "method": {"name": "G₀W₀ from r²SCAN, without phonons or spin–orbit coupling, but for the values that name the coupling", "program": "dft", "known_error": "In our tests on 25 oxides such as SnO₂, CaO and LaAlO₃, G₀W₀ from r²SCAN missed 12 measured band gaps by 0.4 eV on average, either way, and lay 0.3 above 13 edges of absorption."}, "notes": ["r²SCAN puts the empty f levels of La among the d levels and mixes the two, which GW on fixed orbitals can't undo. Where those states form the conduction bottom, the gap can come out too wide. In our tests on eleven such crystals, a start from HSE06 gave from 0.7 eV less to 0.5 more than one from r²SCAN, and 0.2 less in the median, where in other wide gaps it gives 0.2 to 0.5 more.", "For the gap with spin–orbit coupling, each band edge is moved as the coupling moves it in r²SCAN.", "Excitons absorb light below this gap: by some tens of meV in a covalent semiconductor, by up to several tenths of an eV in an oxide, and by 1 to 4 eV where molecular ions or separate groups, such as NO₂⁻ or VO₄³⁻, hold them.", "The DFT code gives the quasiparticle levels, and our own scripts extrapolate them in plane waves and k-points and interpolate them onto a denser mesh of k-points.", "Coordinates of k are in the reciprocal axes of the conventional cell."], "caution": "Some of these results are doubtful; see the notes after them.", "structure": {"cell": {"a": 5.913, "b": 7.264, "c": 10.011}, "sites": [["Ba", "4a", 0.0096, 0.0812, 0.4206], ["La", "4a", 0.0146, 0.2469, 0.7997], ["Ga", "4a", 0.0143, 0.5317, 0.4158], ["O", "4a", 0.0016, 0.4007, 0.5746], ["O", "4a", 0.1474, 0.7516, 0.4633], ["O", "4a", 0.2416, 0.4421, 0.3044], ["O", "4a", 0.2456, 0.9879, 0.1808]], "relaxed_in": "r²SCAN", "starting_structure": "a measured one from the Crystallography Open Database"}, "values": {"band_gap_eV": 6.28, "gap_type": "direct, or nearly so", "valence_top_at": "Γ", "conduction_bottom_at": "Γ", "least_direct_gap_eV": 6.28, "numerical_error_eV": 0.09, "quasiparticle_weight_at_valence_top": 0.77, "quasiparticle_weight_at_conduction_bottom": 0.83, "gap_between_the_same_states_in_r²SCAN_eV": 4.74, "gap_between_the_same_states_with_bare_exchange_eV": 14.0, "band_gap_with_spin_orbit_eV": 6.27, "least_direct_gap_with_spin_orbit_eV": 6.27}, "ground_state": {"method": "r²SCAN", "program": "dft", "energy_above_hull_meV_per_atom": 0, "band_gap_eV": 4.73, "magnetic_order": "none"}, "notes_on_the_results": {"notes": ["Other k-points, in another valley or along a flat band, lie so near an edge in energy that whether the gap is direct is too close to tell. Taken at face value, the valence band is 0.02 eV lower at the zone-boundary point k = (0.5, 0, 0.5) than at Γ.", "On 16 k-points, with the screening and the empty bands cut off at 100 eV, G₀W₀'s gap is an unconverged 5.79 eV. Extrapolating the mesh, from 8 and 16 points, changes that by 0.00 eV. Extrapolating the basis, by runs with harder PAW files and cutoffs of up to 260 eV on a coarser mesh, and by a remainder that is fitted to higher cutoffs in small cells, changes it by +0.50 eV. The numerical error is about ±0.09 eV, mostly from the basis."]}, "run_times": {"this_property": ["G₀W₀@r²SCAN quasiparticle energies with their ground state, 3 runs (28 atoms): from 2.9 min (2 k-points, 2,201 bands, 165 eV screening cutoff) to 9.3 min (16 k-points, 1,092 bands, 100 eV screening cutoff) on 16 vCPUs (Intel Xeon), summing to 16 min.", "G₀W₀@r²SCAN quasiparticle energies with their ground state, 2 runs (28 atoms, 2 k-points): 97 s (1,092 bands, 100 eV screening cutoff) and 2.2 min (1,182 bands, 105 eV screening cutoff) on 4 vCPUs (Intel Xeon).", "G₀W₀@r²SCAN quasiparticle energies with their ground state (28 atoms, 2 k-points, 4,225 bands, 260 eV screening cutoff): 2.4 min on 60 vCPUs (Intel Xeon).", "r²SCAN single point with band energies, 2 runs (28 atoms, 24 k-points, bands at 2 k-points): 20 to 21 s each on 4 vCPUs (Intel Xeon).", "r²SCAN+SOC single point with band energies (28 atoms, 24 k-points, with a search for the band edges over many further k-points): 92 s on 16 vCPUs (Intel Xeon).", "Together these used 7.5 vCPU-hours."]}}